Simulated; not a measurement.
{"material": "amorphous Ga₀.₆Lu₀.₄O₁.₅ on 4H-SiC", "family": "amorphous insulators on GaN and silicon carbide", "design": {"channel": "4H-SiC", "host": "Ga", "guest": "Lu", "share": 0.4, "nitrogen": 0}, "what": "one cell of amorphous Ga₀.₆Lu₀.₄O₁.₅", "formula": "Ga28Lu18O69", "method": "Quenched from the melt with the learned potential PET-MAD, which also gave the vibrations, and relaxed with its cell in r²SCAN (our DFT code). The gap with vibrations is from one snapshot, so its difference from the gap at rest is noisy. A gap is at Γ. It passes over one filled level for every 20 anions, and up to as many empty ones that are spread over fewer than ten atoms. The optical permittivity is from r²SCAN in VASP.", "check_against_measurements": {"summary": "Barriers for holes were compared with 18 photoemission values from three groups, mostly of simple oxides on GaN. A change of insulator within one group's values was 0.63 eV off, against 1.03 eV for predicting no change, but among the metal oxides alone it was hardly better than predicting no change. Barriers for electrons failed the same check (1.6 eV off, no better than no change), and oxynitrides, the interface's own dipole and the other properties are unchecked.", "properties": {"barrier for holes": {"bar": "missed, with an error in a change of 0.63 eV, where 0.5 was allowed and predicting no change gives 1.03", "least_change_taken_as_resolved": "0.65 eV"}}, "failed": {"barrier for electrons": "an error in a change of 1.63 eV, against a bar of 0.50 and 1.60 for predicting no change"}}, "known_limit": "Against 12 measured cases on GaN and SiC, ten of this method's conduction edges were within about 0.8 eV, as often high as low. MgO's was about 3 eV too low, and that of an oxide of Al and Ti 1.5 eV too high. So a change in the barrier for electrons between insulators was no better than predicting none.", "caveats": ["By our own rule, a cell is partly crystallised if its cations' strongest Bragg peak is over half a perfect crystal's. Glassy ones have 0.15 to 0.4 of it, and some lie between.", "The hybrid's gaps of these glasses can miss those of real films by about 2 eV either way. Silica's is 9.9 eV against a measured 8.9 (Afanas'ev and Stesmans, 2000), and MgO's barriers on GaN are 2.3 eV for holes and 0.1 for electrons, against a measured 1.2 and 2.8 (Supardan and colleagues, 2019)."], "quench_ps": 15.3, "partly_crystallised": false, "density_g_cm3": 6.781, "optical_permittivity_zz": 3.479, "gap_ev": {"r2scan": 3.092, "hse06": 4.291, "dielectric_dependent_pbe0": 5.391, "dielectric_dependent_pbe0_with_vibrations": 5.148}, "cations": {"Ga": {"anions_around": 4.321, "median_bond_angstrom": 1.874}, "Lu": {"anions_around": 6.278, "median_bond_angstrom": 2.245}}, "largest_force_left_ev_angstrom": 0.037, "structure_from_learned_potential": {"lattice_angstrom": [[11.492, 0.0, 0.0], [0.0, 11.492, 0.0], [0.0, 0.0, 11.492]], "sites_fractional": [["O", 0.922, 0.8657, 0.5343], ["O", 0.9807, 0.3931, 0.6196], ["O", 0.8397, 0.203, 0.6862], ["O", 0.6656, 0.5215, 0.114], ["Ga", 0.3313, 0.3563, 0.9634], ["Ga", 0.6737, 0.7076, 0.4719], ["Ga", 0.6718, 0.8611, 0.7455], ["Ga", 0.8956, 0.5794, 0.3053], ["O", 0.2423, 0.2366, 0.0174], ["Lu", 0.9404, 0.8158, 0.7116], ["O", 0.6894, 0.242, 0.5051], ["Ga", 0.4032, 0.8693, 0.7822], ["Lu", 0.4361, 0.2728, 0.6918], ["O", 0.3993, 0.2516, 0.8661], ["Ga", 0.6141, 0.6169, 0.2318], ["Lu", 0.19, 0.862, 0.0389], ["Ga", 0.2651, 0.4676, 0.5881], ["O", 0.3153, 0.0209, 0.7511], ["O", 0.536, 0.4297, 0.6962], ["Ga", 0.0296, 0.122, 0.9671], ["O", 0.8172, 0.2163, 0.1947], ["Ga", 0.9474, 0.3144, 0.2092], ["O", 0.8107, 0.8632, 0.8307], ["Ga", 0.5324, 0.1379, 0.1836], ["O", 0.8892, 0.046, 0.9743], ["O", 0.2275, 0.4505, 0.433], ["Ga", 0.6904, 0.1514, 0.646], ["Lu", 0.0561, 0.9885, 0.5017], ["O", 0.5797, 0.7776, 0.2097], ["O", 0.1497, 0.0209, 0.9263], ["O", 0.3376, 0.7873, 0.1469], ["O", 0.2515, 0.6968, 0.4117], ["O", 0.218, 0.0331, 0.1564], ["Ga", 0.2383, 0.9855, 0.3072], ["O", 0.4318, 0.8543, 0.62], ["O", 0.3431, 0.8947, 0.9378], ["O", 0.3101, 0.5033, 0.9013], ["O", 0.4796, 0.3985, 0.4513], ["O", 0.7765, 0.4531, 0.7448], ["Ga", 0.981, 0.8536, 0.2279], ["Lu", 0.1672, 0.6243, 0.8392], ["Lu", 0.3367, 0.0893, 0.9419], ["O", 0.9884, 0.8423, 0.0627], ["Lu", 0.3657, 0.4084, 0.2902], ["O", 0.6942, 0.8553, 0.4015], ["O", 0.649, 0.655, 0.8058], ["O", 0.6109, 0.2142, 0.7666], ["O", 0.3346, 0.7165, 0.7826], ["Lu", 0.1596, 0.267, 0.4532], ["O", 0.6479, 0.0532, 0.2642], ["Lu", 0.3352, 0.6068, 0.0851], ["Ga", 0.6665, 0.6207, 0.9692], ["Lu", 0.468, 0.578, 0.8083], ["O", 0.8055, 0.6952, 0.0112], ["O", 0.5512, 0.8912, 0.8421], ["O", 0.7439, 0.6253, 0.3311], ["O", 0.7914, 0.3093, 0.9212], ["O", 0.8523, 0.0776, 0.4437], ["Ga", 0.9865, 0.1486, 0.7128], ["Ga", 0.1652, 0.9476, 0.7658], ["O", 0.9143, 0.6351, 0.6752], ["Lu", 0.3571, 0.0066, 0.5463], ["O", 0.0088, 0.5635, 0.423], ["Ga", 0.7819, 0.9364, 0.5076], ["O", 0.3715, 0.9285, 0.3721], ["O", 0.0915, 0.9144, 0.3246], ["O", 0.5977, 0.2441, 0.0779], ["O", 0.4108, 0.4092, 0.0963], ["Lu", 0.5045, 0.8585, 0.0368], ["O", 0.696, 0.9223, 0.0639], ["O", 0.0329, 0.2256, 0.8426], ["O", 0.2347, 0.2727, 0.2811], ["Ga", 0.1606, 0.5802, 0.3526], ["Ga", 0.6653, 0.3615, 0.8104], ["O", 0.6966, 0.9925, 0.635], ["O", 0.4821, 0.238, 0.2949], ["Ga", 0.7519, 0.6021, 0.6896], ["O", 0.2247, 0.5315, 0.216], ["O", 0.0379, 0.1704, 0.562], ["O", 0.3883, 0.5652, 0.6182], ["O", 0.214, 0.0865, 0.4352], ["Ga", 0.5312, 0.5184, 0.5437], ["Ga", 0.8046, 0.0926, 0.2933], ["Lu", 0.2928, 0.7329, 0.5903], ["Ga", 0.0069, 0.544, 0.5845], ["Ga", 0.1864, 0.1935, 0.1581], ["Ga", 0.5423, 0.2484, 0.4418], ["O", 0.5842, 0.4548, 0.9166], ["O", 0.8494, 0.9414, 0.2439], ["O", 0.9836, 0.6945, 0.2375], ["Lu", 0.9777, 0.6254, 0.0547], ["Ga", 0.6901, 0.8938, 0.2337], ["O", 0.1924, 0.8963, 0.5963], ["O", 0.9894, 0.2946, 0.3614], ["Ga", 0.8364, 0.8783, 0.9917], ["O", 0.1044, 0.8011, 0.8099], ["O", 0.7239, 0.7681, 0.6227], ["O", 0.4737, 0.1525, 0.5526], ["O", 0.157, 0.5802, 0.6424], ["O", 0.1658, 0.6768, 0.0178], ["Ga", 0.5704, 0.3991, 0.0664], ["Lu", 0.931, 0.3866, 0.8155], ["O", 0.0192, 0.9953, 0.7115], ["O", 0.5059, 0.6688, 0.9881], ["O", 0.4601, 0.0424, 0.0818], ["Lu", 0.7565, 0.1668, 0.0197], ["O", 0.5194, 0.6674, 0.4522], ["O", 0.9295, 0.4732, 0.1842], ["Lu", 0.8805, 0.2717, 0.512], ["Lu", 0.4081, 0.7533, 0.3211], ["O", 0.0329, 0.2141, 0.109], ["O", 0.4584, 0.5772, 0.2435], ["O", 0.2668, 0.3135, 0.6181], ["O", 0.6903, 0.5569, 0.5467], ["O", 0.0165, 0.5257, 0.8991]]}, "structure_after_r2scan": {"lattice_angstrom": [[11.44, -0.074, -0.213], [-0.074, 11.459, 0.021], [-0.213, 0.021, 11.597]], "sites_fractional": [["O", 0.9174, 0.8677, 0.534], ["O", 0.9736, 0.3962, 0.6218], ["O", 0.8437, 0.2049, 0.6842], ["O", 0.6652, 0.5242, 0.1186], ["Ga", 0.3307, 0.3564, 0.9621], ["Ga", 0.6777, 0.7069, 0.4742], ["Ga", 0.6679, 0.8597, 0.7461], ["Ga", 0.8953, 0.5763, 0.3022], ["O", 0.25, 0.2328, 0.0206], ["Lu", 0.9334, 0.8202, 0.7114], ["O", 0.6879, 0.2425, 0.5083], ["Ga", 0.4022, 0.8682, 0.7837], ["Lu", 0.4342, 0.2717, 0.6928], ["O", 0.3994, 0.2548, 0.8658], ["Ga", 0.6138, 0.6174, 0.2337], ["Lu", 0.1914, 0.8625, 0.0379], ["Ga", 0.2643, 0.4711, 0.5841], ["O", 0.3154, 0.023, 0.7505], ["O", 0.5338, 0.4291, 0.6987], ["Ga", 0.0293, 0.1218, 0.966], ["O", 0.8216, 0.2085, 0.1864], ["Ga", 0.9493, 0.3114, 0.2043], ["O", 0.8095, 0.8645, 0.8329], ["Ga", 0.5349, 0.1398, 0.1842], ["O", 0.8897, 0.0445, 0.9774], ["O", 0.2275, 0.4523, 0.4292], ["Ga", 0.6916, 0.1533, 0.6491], ["Lu", 0.053, 0.9901, 0.5023], ["O", 0.5797, 0.7772, 0.2088], ["O", 0.1502, 0.0222, 0.9264], ["O", 0.3407, 0.7875, 0.1447], ["O", 0.252, 0.6971, 0.4074], ["O", 0.2164, 0.0297, 0.1604], ["Ga", 0.2356, 0.9859, 0.3117], ["O", 0.4323, 0.8537, 0.6243], ["O", 0.3426, 0.8937, 0.935], ["O", 0.3075, 0.5033, 0.8998], ["O", 0.478, 0.3992, 0.4509], ["O", 0.7742, 0.4591, 0.7561], ["Ga", 0.9831, 0.849, 0.2287], ["Lu", 0.1627, 0.6249, 0.8366], ["Lu", 0.3392, 0.0902, 0.9392], ["O", 0.9907, 0.8401, 0.0665], ["Lu", 0.365, 0.4099, 0.2889], ["O", 0.6918, 0.8551, 0.4029], ["O", 0.6451, 0.6575, 0.8056], ["O", 0.6118, 0.2123, 0.7677], ["O", 0.3314, 0.7153, 0.7806], ["Lu", 0.1598, 0.2676, 0.4497], ["O", 0.6509, 0.051, 0.2618], ["Lu", 0.3348, 0.6062, 0.0836], ["Ga", 0.6658, 0.6196, 0.9695], ["Lu", 0.4647, 0.5777, 0.807], ["O", 0.8085, 0.692, 0.0104], ["O", 0.5524, 0.895, 0.8434], ["O", 0.7472, 0.6254, 0.3338], ["O", 0.7927, 0.3029, 0.9201], ["O", 0.8517, 0.0797, 0.4421], ["Ga", 0.9926, 0.152, 0.7101], ["Ga", 0.1655, 0.9473, 0.7662], ["O", 0.9161, 0.637, 0.6761], ["Lu", 0.3574, 0.0061, 0.5487], ["O", 0.0074, 0.5601, 0.4233], ["Ga", 0.7782, 0.9422, 0.5077], ["O", 0.3694, 0.9267, 0.378], ["O", 0.0892, 0.9151, 0.3298], ["O", 0.6004, 0.2462, 0.081], ["O", 0.4116, 0.4114, 0.0957], ["Lu", 0.5062, 0.8574, 0.0361], ["O", 0.6981, 0.9185, 0.0641], ["O", 0.0366, 0.2259, 0.8431], ["O", 0.234, 0.2719, 0.2811], ["Ga", 0.1572, 0.5808, 0.3463], ["Ga", 0.6639, 0.3623, 0.8147], ["O", 0.6965, 0.9939, 0.6351], ["O", 0.4837, 0.2382, 0.2935], ["Ga", 0.7511, 0.6048, 0.6946], ["O", 0.2223, 0.5317, 0.2127], ["O", 0.0399, 0.1742, 0.561], ["O", 0.3897, 0.5691, 0.6158], ["O", 0.2137, 0.0868, 0.4376], ["Ga", 0.5301, 0.5203, 0.5442], ["Ga", 0.8103, 0.0897, 0.2891], ["Lu", 0.2888, 0.7343, 0.5873], ["Ga", 0.0028, 0.5461, 0.5835], ["Ga", 0.1902, 0.191, 0.1568], ["Ga", 0.5397, 0.2492, 0.4429], ["O", 0.5865, 0.4559, 0.9198], ["O", 0.852, 0.9356, 0.2479], ["O", 0.9923, 0.6887, 0.2391], ["Lu", 0.9818, 0.6205, 0.0545], ["Ga", 0.6918, 0.892, 0.2353], ["O", 0.1899, 0.8958, 0.5975], ["O", 0.9863, 0.292, 0.3589], ["Ga", 0.837, 0.8758, 0.9928], ["O", 0.1014, 0.8024, 0.81], ["O", 0.7253, 0.7688, 0.6272], ["O", 0.4711, 0.1546, 0.5531], ["O", 0.1568, 0.5809, 0.6397], ["O", 0.1659, 0.6771, 0.0145], ["Ga", 0.5713, 0.4004, 0.0687], ["Lu", 0.9305, 0.3836, 0.8145], ["O", 0.0201, 0.9976, 0.7086], ["O", 0.5059, 0.6687, 0.9869], ["O", 0.4641, 0.0432, 0.0787], ["Lu", 0.7492, 0.1584, 0.0129], ["O", 0.5216, 0.6679, 0.4518], ["O", 0.9286, 0.4709, 0.1826], ["Lu", 0.879, 0.2726, 0.5089], ["Lu", 0.409, 0.7544, 0.3208], ["O", 0.0371, 0.2173, 0.1048], ["O", 0.4578, 0.578, 0.2441], ["O", 0.2653, 0.3174, 0.617], ["O", 0.691, 0.5563, 0.5507], ["O", 0.0164, 0.5232, 0.9006]]}, "run_times": ["r²SCAN and HSE06 on the channel's crystal in our DFT code (8 atoms): 8 s on 16 vCPUs (Intel Xeon).", "melt, quench and vibrations of the glass with PET-MAD, 6 runs (115 atoms): 1,586 to 1,708 s each on 4 vCPUs (AMD EPYC, Intel Xeon).", "r²SCAN relaxation of the glass in our DFT code, 6 runs (115 atoms): 341 to 1,049 s each on 16 vCPUs (Intel Xeon).", "levels of the glass in our DFT code, once with HSE06 and twice with dielectric-dependent PBE0, 6 runs (115 atoms): 651 to 1,281 s each on 16 vCPUs (Intel Xeon).", "melt and quench of the insulator on the channel with PET-MAD, 10 runs (285 atoms): 728 to 1,676 s each on 16 vCPUs (AMD EPYC, Intel Xeon).", "r²SCAN relaxation of the stack in our DFT code, 10 runs (381 atoms): 230 to 863 s each on 16 vCPUs (Intel Xeon)."]}